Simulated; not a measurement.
{"formula": "Li4SeS", "space_group": "I4_1/amd", "property": "spin–orbit splittings at the band edges", "method": {"name": "r²SCAN with spin–orbit coupling", "program": "dft", "known_error": "In our tests on 11 semiconductors with no atom heavier than tellurium, r²SCAN's split-off energies were typically 5% under the measured ones (in Carrier and Wei, arXiv:cond-mat/0403409), while its gaps are usually too narrow, and its spin splittings have had only one test against measurement (Sakano et al., arXiv:1205.3005)."}, "notes": ["The bands, and so the gap, were made self-consistent with spin–orbit coupling, with no atom moved.", "The crystal has an inversion, which with time reversal keeps every level twofold, so no band's spins are split.", "The remaining notes are on the crystal's structure and ground state.", "The gap in r²SCAN is typically 20 to 30% too narrow, by our tests."], "structure": {"origin_choice": 2, "cell": {"a": 5.843, "c": 11.658}, "sites": [["Li", "16f", 0.2601, 0, 0], ["Se", "4a", 0, 0.75, 0.125], ["S", "4b", 0, 0.25, 0.375]], "relaxed_in": "r²SCAN", "starting_structure": "a calculated one from the Alexandria database"}, "values": {"r²SCAN_gap_without_the_coupling_eV": 3.62, "r²SCAN_gap_with_the_coupling_eV": 3.55, "valence_top_at": "Γ", "conduction_bottom_at": "Γ", "valence_split_off_energy_eV": 0.25, "valence_spin_splitting_meV": 0, "valence_spin_splitting_coefficient_α_eV_Å": 0, "conduction_spin_splitting_meV": 0, "conduction_spin_splitting_coefficient_α_eV_Å": 0}, "ground_state": {"method": "r²SCAN", "program": "dft", "energy_above_hull_meV_per_atom": 6, "magnetic_order": "none"}, "notes_on_the_results": {"notes": ["Without the coupling, the valence edge at Γ has three levels within 27 meV. With it, the second pair of levels there lies 20 meV lower than the first, and the third 260 meV lower. That fits one threefold level which the crystal field has split, with a split-off energy of 249 meV, though the levels' orbitals weren't examined.", "Without the coupling, the conduction edge isn't a threefold level that lies clear of the other bands, so it gets no split-off energy."]}, "run_times": {"this_property": ["r²SCAN+SOC single point with band energies (12 atoms, 75 k-points, with a search for the band edges over many further k-points): 10 s on 16 vCPUs (Intel Xeon)."]}}